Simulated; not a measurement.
{"formula": "KPrPdO3", "space_group": "C2/m", "property": "electric field gradients and quadrupole couplings", "method": {"name": "r²SCAN", "program": "our DFT code", "known_error": "In our tests on 74 crystals, 83 quadrupole couplings of various elements lay typically 10% from the measured ones, and within 25% four times in five, though small ones can be far off."}, "notes": ["The gradients are for atoms at rest. Vzz is the tensor's principal value of largest size. A coupling is the size of eQVzz/h, for the isotope's tabulated quadrupole moment Q (Stone, IAEA, INDC(NDS)-0833, 2021). A site's number counts its element's sites in the structure's order.", "Any hyperfine field from the 4f moments of Pr is left out.", "The remaining notes are on the crystal's structure and ground state.", "Pr is calculated as trivalent, with its 4f electrons held in the core, so their moment and levels are left out. Its PAW file is pslibrary's, regenerated with an added f projector that was set by agreement with VASP.", "Pr's filled 4f level can really lie above the anions' bands, and narrow the gap greatly."], "caution": "Some of these results are doubtful; see the notes after them.", "values": {"sites": {"K": {"Vzz_1e21_V_per_m2": -0.92, "asymmetry": 0.18, "Vzz_axis": "at 68° to its shortest bond (to O)", "isotope": "39K", "quadrupole_coupling_size_MHz": 1.34, "highest_NQR_line_MHz": 0.676}, "Pr": {"Vzz_1e21_V_per_m2": null}, "Pd": {"Vzz_1e21_V_per_m2": null}, "O1": {"Vzz_1e21_V_per_m2": 13.8, "asymmetry": 0.25, "isotope": "17O", "quadrupole_coupling_size_MHz": 8.55, "highest_NQR_line_MHz": 2.54}, "O2": {"Vzz_1e21_V_per_m2": 7.45, "asymmetry": 0.02, "isotope": "17O", "quadrupole_coupling_size_MHz": 4.61, "highest_NQR_line_MHz": 1.38}, "O3": {"Vzz_1e21_V_per_m2": 10.2, "asymmetry": 0.08, "isotope": "17O", "quadrupole_coupling_size_MHz": 6.29, "highest_NQR_line_MHz": 1.88}}}, "structure": {"cell": {"a": 13.348, "b": 3.966, "c": 7.435, "beta": 105.3}, "sites": [["K", "4i", 0.1425, 0, 0.0652], ["Pr", "4i", 0.1495, 0, 0.5806], ["Pd", "4i", 0.4939, 0, 0.7279], ["O", "4i", 0.0064, 0, 0.3028], ["O", "4i", 0.3332, 0, 0.6359], ["O", "4i", 0.3484, 0, 0.2157]], "relaxed_in": "r²SCAN", "starting_structure": "a measured one from the Crystallography Open Database"}, "ground_state": {"method": "r²SCAN", "program": "our DFT code", "energy_above_hull_meV_per_atom": 0, "magnetic_order_without_4f_moments": "none"}, "notes_on_the_results": {"notes": ["In 10²¹ V/m², Vzz comes out as −5.63 (asymmetry 0.82) at Pr. That isn't given as a value, since the 4f electrons are frozen as a round shell, which leaves out their own gradient.", "In 10²¹ V/m², Vzz comes out as −7.99 (asymmetry 0.42) at Pd. That isn't given as a value, since it's what is left of large parts that cancel, on which our codes have disagreed.", "Where the asymmetry is near 1, Vzz's sign and axis say little.", "The remaining notes are on the crystal's structure and ground state.", "In our tests on compounds of Rh, Ir, Pd, Pt or Au with oxygen or a halogen, so narrow a gap in r²SCAN was typically 45 to 65% narrower than HSE06's, which may itself be too wide."]}, "run_times": {"this_property": ["Our DFT code, r²SCAN single point with electric field gradients (12 atoms, 225 k-points): 23 s on 4 vCPUs (AMD EPYC)."]}}